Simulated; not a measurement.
{"formula": "La3BeCrS7", "space_group": "P6_3", "property": "lattice thermal conductivity", "of": {"temperature_K": 300}, "method": {"name": "the phonons' Boltzmann equation with three-phonon, four-phonon and isotope scattering but none by spins, and wave-like tunnelling between branches, on forces from r²SCAN", "program": "The DFT code, phono3py 4.13 and FourPhonon 1.3, with our own scripts for the force constants", "known_error": "In our test of r²SCAN near 300 K on 44 crystals that are bonded in three dimensions, it lay typically 13% above single crystals' measured values and 50% above polycrystals', and one in ten was off by a factor of 2. None of those was a metal or a magnet, or held hydrogen."}, "notes": ["The crystal is taken as perfectly ordered, and any mixing of its elements on one kind of site, as in a solid solution, would usually lower the conductivity, and greatly if their masses differ widely.", "The conductivity is a mean over directions, for the perfect lattice as it is at 0 K, whether or not that survives to this temperature.", "The force constants were fitted to the forces in 58 randomly displaced supercells, with Born charges found by perturbation theory with PBEsol+U, on the crystal as relaxed in that, with a U of 2.8 eV on Cr.", "The forces are those of the antiferromagnetic state that was calculated, at 0 K. Heat that the spins carry is left out, and so is their scattering of phonons. That scattering would lower the lattice's part, above all where the spins are disordered. In our test at 300 K, MnF₂, MnO and MnTe, and NiO and Fe₂O₃ with a U, came out at 0.7 to 1.4 times their measured conductivities, but Cr₂O₃ at 3.4 times.", "The strongest bonds set the cubic forces' share, which says little of a loosely held atom.", "The carriers' medians are weighted by the heat that each mode carries, and that of the free path needn't be the product of the other two. These medians follow whichever modes still carry the heat, so more scattering can raise them.", "Branches are counted from the lowest at each wavevector.", "The phonons' mesh has 225 wavevectors, and a listed mode's share of the heat is that of all its equivalent wavevectors together. The modes nearest Γ also stand for the longer waves that the mesh misses, so their shares, and those of the lowest frequencies, depend on the mesh.", "Tunnelling between branches is in the conductivity, and is left out of the shares of the heat and of the medians.", "An element's sites are numbered in the order in which the structure lists them.", "The heat capacity and the diffusivity too are the vibrations' alone.", "Wavevectors q are in the reciprocal axes of the conventional cell.", "The remaining notes are on the crystal's structure and ground state.", "r²SCAN can choose the wrong magnetic order, or give one to a crystal that really has none."], "caution": "The crystal's structure or ground state is in some doubt; see the notes after the results.", "values": {"conductivity_W_per_m_K": 2.5, "conductivity_by_axis_W_per_m_K": {"a": 1.9, "b": 1.9, "c": 3.6}, "isotopically_pure_conductivity_W_per_m_K": 2.5, "conductivity_in_100_nm_grains_W_per_m_K": 1.7, "conductivity_by_axis_within_one_100_nm_grain_W_per_m_K": {"a": 1.2, "b": 1.2, "c": 2.5}, "frequency_below_which_heat_is_carried_in_100_nm_grains_cm-1": {"50%": 47, "90%": 171}, "percent_of_heat_by_the_lowest_three_branches_in_100_nm_grains": 54, "lattice_thermal_diffusivity_mm2_per_s": 1.5, "isochoric_heat_capacity_MJ_per_m3_K": 1.66, "heat_carriers": {"median_free_path_nm": 55, "median_speed_km_per_s": 2.4, "median_lifetime_ps": 18, "percent_of_heat_capacity_that_carries_half_the_heat": 0.43}, "frequency_below_which_heat_is_carried_cm-1": {"50%": 39, "90%": 151}, "percent_of_heat_by_frequency_cm-1": {"0 to 40": 52, "40 to 60": 19, "60 to 80": 6, "80 to 100": 4, "100 to 120": 3, "120 to 140": 4, "140 to 160": 3, "160 to 180": 3, "180 to 200": 2, "over 200": 4}, "percent_of_heat_by_branch": {"1": 21, "2": 23, "3": 25, "4": 2, "5": 2, "6": 1, "7 to 72": 26}, "modes_that_carry_the_most_heat": [{"branch": 3, "at": "q = (1/5, 0, 1/9)", "equivalent_wavevectors": 12, "frequency_cm-1": 46, "speed_km_per_s": 4.1, "lifetime_ps": 18, "percent_of_heat": 8.4}, {"branch": 3, "at": "q = (0, 0, 1/9)", "equivalent_wavevectors": 2, "frequency_cm-1": 28, "speed_km_per_s": 4.4, "lifetime_ps": 80, "percent_of_heat": 7.5}, {"branch": 3, "at": "q = (1/5, 0, 0)", "equivalent_wavevectors": 6, "frequency_cm-1": 36, "speed_km_per_s": 4.2, "lifetime_ps": 22, "percent_of_heat": 7.0}, {"branch": 2, "at": "q = (1/5, 0, 1/9)", "equivalent_wavevectors": 12, "frequency_cm-1": 27, "speed_km_per_s": 2.6, "lifetime_ps": 31, "percent_of_heat": 5.9}, {"branch": 1, "at": "q = (1/5, 0, 1/9)", "equivalent_wavevectors": 12, "frequency_cm-1": 24, "speed_km_per_s": 2.3, "lifetime_ps": 39, "percent_of_heat": 5.8}, {"branch": 2, "at": "q = (1/5, 0, 0)", "equivalent_wavevectors": 6, "frequency_cm-1": 21, "speed_km_per_s": 2.7, "lifetime_ps": 45, "percent_of_heat": 5.7}, {"branch": 1, "at": "q = (1/5, 0, 0)", "equivalent_wavevectors": 6, "frequency_cm-1": 21, "speed_km_per_s": 2.6, "lifetime_ps": 36, "percent_of_heat": 4.4}, {"branch": 1, "at": "q = (1/5, 0, 2/9)", "equivalent_wavevectors": 12, "frequency_cm-1": 35, "speed_km_per_s": 2.2, "lifetime_ps": 19, "percent_of_heat": 2.0}], "heat_capacity_weighted_anharmonic_linewidth_percent_of_frequency": 1.5, "cubic_forces_at_classical_thermal_displacements_percent_of_harmonic": 18, "four_phonon_percent_of_heat_carrying_phonons_scattering": 4, "tunnelling_percent_of_conductivity": 9}, "structure": {"cell": {"a": 10.161, "c": 6.004}, "sites": [["La", "6c", 0.1422, 0.3907, 0], ["Be", "2b", "1/3", "2/3", 0.4135], ["Cr", "2a", 0, 0, 0.3019], ["S", "2b", "1/3", "2/3", 0.7632], ["S", "6c", 0.0794, 0.2153, 0.5557], ["S", "6c", 0.1117, 0.5914, 0.2857]], "relaxed_in": "r²SCAN", "starting_structure": "a calculated one from the Materials Project"}, "ground_state": {"method": "r²SCAN", "program": "dft", "energy_above_hull_meV_per_atom": 25, "magnetic_order": "antiferromagnetic"}, "notes_on_the_results": {"notes": ["The conductivity would be 4% higher without four-phonon scattering, and unchanged in the relaxation-time approximation.", "Our own correction for the longest sound waves, which phono3py's mesh samples poorly, gives 17% of the conductivity.", "The grains' walls are taken to scatter every phonon. The conductivity in grains includes 0.23 W/(m K) of tunnelling, which was calculated again with the walls' scattering added to the modes' widths. The values by axis within one grain include tunnelling.", "Tunnelling isn't calculated again for the mean values without four-phonon scattering and with one isotope of each element, but is held at 0.23 W/(m K).", "By the fitted force constants, the lowest optical mode at Γ is 58 cm⁻¹, moving the atoms mostly perpendicular to c, with 74% of its kinetic energy on La and 21% on S (15% on S2); and the lowest mode of the waves that double the cell, at M, is 44 cm⁻¹, moving the atoms mostly perpendicular to c, with 79% of its kinetic energy on La and 20% on S (11% on S3). A mode can be low because its atoms are heavy, so these shares needn't show which atom is held most loosely.", "A separate calculation of its harmonic spectrum, by frozen waves, found no imaginary mode at its own wavevectors.", "The remaining notes are on the crystal's structure and ground state.", "Without a U, the gap in r²SCAN of a compound with moments on an open d shell can be several times too narrow."]}, "run_times": {"this_property": ["Drawing of randomly displaced supercells: 2 s on 4 vCPUs (AMD EPYC).", "r²SCAN single point, 62 runs (spin-polarised): from 20 s (72 atoms, 3 k-points) to 2.8 min (120 atoms, 12 k-points) on 16 vCPUs, summing to 47 min.", "PBEsol+U single point (24 atoms, 36 k-points, spin-polarised): 41 s on 4 vCPUs (AMD EPYC).", "PBEsol+U single point (24 atoms, 112 k-points, spin-polarised): 22 s on 16 vCPUs (AMD EPYC).", "PBEsol+U relaxation (24 atoms, 36 k-points, spin-polarised, 7 steps): 50 s on 16 vCPUs (Intel Xeon).", "PBEsol+U single point with band energies, 2 runs (24 atoms, 112 k-points, spin-polarised): 41 s (bands at 13 k-points) and 60 s (bands at 60 k-points) on 16 vCPUs.", "PBEsol+U DFPT permittivity and Born charges with their ground state (24 atoms, 96 k-points, further k-points of its own for the field's response, spin-polarised): 2.6 min on 16 vCPUs (AMD EPYC).", "phono3py and FourPhonon, phonon Boltzmann transport with three-phonon scattering and randomly sampled four-phonon processes, after a fit of force constants to given forces (24 atoms, 225 three-phonon q-points): 3.3 min on 16 vCPUs (AMD EPYC).", "Together these used 15 vCPU-hours."]}}